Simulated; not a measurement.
{"formula": "Fe2TiSn", "space_group": "Fm-3m", "property": "optical response and colour of a metal", "method": {"name": "r²SCAN", "program": "dft", "known_error": "In our tests on 21 metals, its reflectance near 633 nm missed the measured one by 4 percentage points in the median, but by 19 to 28 in copper, TiN and AuAl₂, and in an earlier test by 38 in VN."}, "notes": ["The spectrum is that of independent particles, without local fields or spin–orbit coupling. The free electrons' damping isn't calculated, but taken as 0.1 eV. The transitions between bands are smeared by 0.1 eV, and their lifetimes, which would smooth peaks and dips, are left out.", "A reflectance is a flat surface's at normal incidence, and the colour is that of its mirror reflection in daylight. They and ε are means over polarisations. The film is free-standing and has that mean ε, and the sunlight is AM1.5G. The sphere is far smaller than the wavelength, and a value for a range is a mean over photon energy. The dip is the lowest clear local minimum from 390 to 750 nm, and its place is only rough.", "These are the figures of the magnetic order that is given, and can change much with that order. The plasma energy and colour can be far off if the moments are false. Its magnetic order, with its orbitals, has less symmetry than the structure, and so adds to any difference between polarisations. Domains, or warmth, would average that part out.", "The lowest plasmon is taken as the first energy at which ε₁ rises through zero with an ε₂ under 2, or under 5 if that zero is sharp. The strongest peak of energy loss can lie far higher. Over 8 eV ε₁ often grazes zero, so the plasmon can be many eV wide, and another zero could have counted. Its energy hasn't been tested against measurement.", "The remaining notes are on the crystal's structure and ground state.", "r²SCAN puts the magnetic metals Cr, Fe and Co too low in energy beside many of their compounds, so one that has been made can seem unstable, most of all where that element is among its competing phases.", "r²SCAN can give a metal moments that are too large, or that the real one lacks, and can choose the wrong order."], "caution": "The crystal's structure or ground state is in some doubt; see the notes after the results.", "values": {"unscreened_plasma_energy_of_free_electrons_eV": 2.71, "polarisation_of_plasmon_and_onset": "in the direction in which the crystal conducts best", "lowest_plasmon_eV": 18.54, "interband_onset_eV": null, "reflectance_percent": {"450 nm": 50, "550 nm": 44, "633 nm": 47, "650 nm": 48}, "permittivity_at_633_nm": {"ε1": 6.0, "ε2": 15}, "dip_in_reflectance": {"wavelength_nm": 560, "reflectance_percent": 43}, "interband_ε2": {"0.5 eV": 54, "0.75 eV": 38, "1 eV": 35, "1.25 eV": 24, "1.5 eV": 20, "2 eV": 15, "3 eV": 18, "5 eV": 11}, "colour_CIELAB": {"L*": 73, "a*": 3, "b*": -5, "C*": 6}, "sunlight_absorbed_by_an_opaque_piece_percent": 47, "daylight_through_a_10_nm_film_percent": 27, "width_of_hyperbolic_range_eV": null, "absorption_of_a_small_sphere_in_water_um2_per_um3": {"400 to 700 nm": 12, "700 to 1350 nm": 5.3}, "mean_interband_ε2_from_800_to_2500_nm": 32}, "structure": {"cell": {"a": 6.133}, "sites": [["Fe", "8c", 0.25, 0.25, 0.25], ["Ti", "4a", 0, 0, 0], ["Sn", "4b", 0.5, 0.5, 0.5]], "relaxed_in": "r²SCAN", "starting_structure": "a measured one from the Crystallography Open Database"}, "ground_state": {"method": "r²SCAN", "program": "dft", "energy_above_hull_meV_per_atom": 69, "magnetic_order": "antiferromagnetic"}, "notes_on_the_results": {"notes": ["The free electrons' plasma energy is 2.71 eV (3.1 along a, 3.1 along b and 1.7 along c). The plasmon is given for light polarised in the direction in which the crystal conducts best. That polarisation's ε₁ first rises through zero at 1.91 eV, but with an ε₂ of 14 that is too damped to count as a plasmon. The lowest zero that is sharp, or has little loss, is the plasmon at 18.54 eV.", "Up to 8 eV, the mean ε₂ of the transitions between bands has local peaks of 23 at 2.8 eV and 8.5 at 7.5 eV. For light polarised in the direction in which the crystal conducts best, the ε₂ of the transitions between bands is already over 1 at 0.3 eV, the lowest energy that is looked at, so no onset is given. A clear window, in which it stays under 1 just above the plasmon, is looked for only where the plasmon lies under 5 eV.", "The absorption of a small sphere of it in water has no strong, clear peak between 0.5 and 5 eV, but rises to 42 μm² per μm³ by 5 eV. The sphere's plasmon needs ε₁ near −3.5 and a small ε₂.", "From 0.3 eV, the lowest energy that is looked at, to 1.90 eV, ε₁ is negative for one polarisation and positive for another, and that is the widest of several such stretches. But to count as hyperbolic it has to be larger in size than ε₂ in both, and no such range is 0.05 eV wide. Within that stretch it comes nearest at 0.50 eV, where ε is −29 + 73i along a and 13 + 33i along c.", "The order of its spins splits polarisations that the structure makes alike, so its contrast between polarisations and any hyperbolic range may owe something to that order, and aren't given as values.", "The remaining notes are on the crystal's structure and ground state.", "In its magnetic order, a distortion strains the crystal by up to 1.1%, which is averaged out in the structure that is given."]}, "run_times": {"this_property": ["r²SCAN single point with independent-particle optics (8 atoms, 768 k-points, 66 empty bands, spin-polarised): 22 min on 4 vCPUs (AMD EPYC)."]}}